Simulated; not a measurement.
{"step": "CH3CHC* → CH2CHC* + H*", "face": "TiSi(210)", "about": "Part of a network of reactions for the thermal atomic layer deposition of TiSi on itself. The slab was cut from the crystal at rev-vdW-DF2's lattice (a = 6.520, b = 3.632, c = 4.994 Å), and is 8.2 Å thick, with its lowest 56% of atoms held and Si outermost. In rev-vdW-DF2 it had the lowest surface energy of 38 endings of 9 low-index faces that aren't polar, each in its smallest cell, at chemical potentials midway between those of the film's equilibria with its two neighbouring solids. In rev-vdW-DF2's tests of this slab with Cl, CO and an adatom, a finer k-mesh than the energies' moved an energy of adsorption by up to 0.005 eV (0.3%), a wider cell (where the site was the same) by 0.006 eV (0.4%), and more held layers by 0.03 eV (1.6%), where the percentages are of those energies' mean size.", "method": "Plane-wave PAW DFT in our DFT code. rev-vdW-DF2 made the structures and vibrations, from starts that learned potentials proposed, and r²SCAN+rVV10, optB88-vdW and RPBE are single points on those structures. optB88-vdW is close kin to rev-vdW-DF2, so their agreement shows little, and RPBE has no dispersion, so it binds large fragments too weakly. A star marks what is adsorbed. Each fragment is alone in its cell on a clean face, where a film that grows is crowded and rough. Energies are electronic, with no zero-point energy unless they say so. The slab is Ti32Si32, with its lowest 36 atoms held, in a cell of 0.97 nm² by 25 Å, with a dipole correction. Its k-mesh is 2×2 shifted for structures and 3×3 shifted for energies, which are extrapolated from a Gaussian smearing of 0.2 eV. Each energy had a search for lower electronic states. rev-vdW-DF2's also tested for a magnet, and the other methods have spin only where it found one. Wavenumbers are with the slab held still, so by the reduced mass the stretch of a bond to one of its atoms is too low, by up to about half where that atom is much the lighter. Reactants and products are each at their lowest found, and apart, from runs that aren't among those timed here. Atoms count as bonded within 1.22 times the sum of their covalent radii plus 0.1 Å, and hollows of different stacking aren't told apart.", "search": "The learned potential PET-MAD began 18 scans and 40 guesses with the bonds half made, and refined the lowest, which it also tried at 24 other places. Another learned potential climbed from 32 copies of the lowest tops. DFT tried 2 of the lowest paths, and a lower one may exist. Moves between sites and conformers are taken to be faster than the step. One calculator jumped between all these structures, which is the likely cause of any warning on its trajectory's energy.", "known_errors": ["Against 15 barriers of small molecules on Ru, Rh, Ir and NiAl, derived from measurements (three are those of functionals that match molecular beams, one of them RPBE), the mean absolute error was 0.41 eV (46% of the mean size) in rev-vdW-DF2, 0.50 (55%) in r²SCAN+rVV10, 0.35 (39%) in optB88-vdW and 0.16 (18%) in RPBE. On average rev-vdW-DF2 put the 7 from the gas 0.56 eV (77%) too low, the 5 splittings on the surface 0.29 eV (31%) too low and the 3 recombinations 0.28 eV (22%) too high. In rev-vdW-DF2, 29 differences between them of over 0.2 eV (0.87 on average) were 58% off, and 86% had the right sign. So rev-vdW-DF2 missed our pass mark (0.2 eV and 25%, with differences under 50% off and 85% right in sign). RPBE met it. Trends between faces are barely tested. No measured case had a halogen, a precursor or a large ligand, or was on Mo or a silicide.", "A random 162 steps were searched again on PET-MAD alone, about three times as hard and from another seed. In rev-vdW-DF2 its top was over 0.1 eV lower (about 14% of a typical barrier) in 24, and that much higher in 11. Only 10 of the lower ones were converged saddles that lead to the products, and those were at most 0.5 eV lower.", "As a test of the program alone, VASP made r²SCAN+rVV10 single points on the same structures for 1099 steps of smaller fragments without spin. Its barriers differed from our DFT code's by a mean 0.004 eV (0.6% of their mean size), and by at most 0.03."], "outcome": "The top is a saddle that was converged on DFT's forces, with a negative curvature along its mode. DFT relaxations from its two sides gave the structures before and after it. Those could stop at 0.05 eV/Å, so either may be a shelf and no true minimum.", "top_above_the_reactants_eV": {"rev-vdW-DF2": 0.47, "r²SCAN+rVV10": 0.48, "optB88-vdW": 0.53, "RPBE": 0.65, "range": "0.18 eV, 34% of their mean size (0.06 eV without RPBE)"}, "reaction_energy_eV": {"rev-vdW-DF2": 0.07, "r²SCAN+rVV10": 0.07, "optB88-vdW": 0.1, "RPBE": 0.29, "range": "0.22 eV, 166% of their mean size (0.03 eV without RPBE)", "signs": "agree"}, "rates": {"about": "By transition-state theory, at kT/h over the highest in free energy of the top and the two sides, with no tunnelling, diffusion or count of equivalent paths. Where two fragments meet, a constant is per site, and is to be multiplied by both coverages. The adsorbate's atoms vibrate harmonically on a rigid slab, with imaginary modes and those under 50 cm⁻¹ raised to that, which understates the entropy of what is loosely bound.", "°C": [200, 300, 400], "forward": {"rev-vdW-DF2_zero_point_change_to_the_top_eV": -0.14, "rev-vdW-DF2_prefactor_over_the_top_at_300_°C_per_s": "1.1e+12", "log10_rate_constant_per_s": {"rev-vdW-DF2": [8.4, 9.1, 9.5], "r²SCAN+rVV10": [8.3, 9.0, 9.4], "optB88-vdW": [7.8, 8.5, 9.1], "RPBE": [6.5, 7.5, 8.2], "range": [1.9, 1.6, 1.3], "range_without_RPBE": [0.6, 0.6, 0.4]}}, "backward": {"rev-vdW-DF2_zero_point_change_to_the_top_eV": -0.02, "rev-vdW-DF2_prefactor_over_the_top_at_300_°C_per_s": "5.4e+12", "log10_rate_constant_per_s": {"rev-vdW-DF2": [8.6, 9.4, 9.9], "r²SCAN+rVV10": [8.6, 9.3, 9.8], "optB88-vdW": [8.3, 9.1, 9.7], "RPBE": [9.1, 9.8, 10.2], "range": [0.8, 0.7, 0.5], "range_without_RPBE": [0.3, 0.3, 0.2]}}}, "in_rev-vdW-DF2": {"apart": {"CH3CHC*": "C to 1 Si and 2 Ti; C to 1 Ti", "CH2CHC*": "C to 1 Si and 2 Ti; C to 1 Ti (×2)", "H*": "H to 1 Si and 2 Ti"}, "along_the_path": {"before": {"eV_against_the_top_on_the_structures_mesh": -0.42, "parting_C4–H7_Å": 1.14, "bonded": "C to 1 Si and 2 Ti; C to 1 Ti"}, "top": {"eV_against_the_top_on_the_structures_mesh": 0.0, "parting_C4–H7_Å": 1.67, "bonded": "C to 1 Si and 2 Ti; C to 1 Ti (×2); H to 1 Si and 1 Ti"}, "after": {"eV_against_the_top_on_the_structures_mesh": -0.02, "parting_C4–H7_Å": 1.96, "bonded": "C to 1 Si and 2 Ti; C to 1 Ti (×2); H to 1 Si and 1 Ti"}}, "at_the_top": {"bonds_to_the_slab_Å": {"C1–Si(s)": [1.89], "C1–Ti(s)": [2.08, 2.19], "C2–Ti(s)": [2.31], "C4–Ti(s)": [2.41], "H7–Si(s)": [1.77], "H7–Ti(s)": [1.86]}, "own_bonds_Å": {"C1–C2": 1.41, "C2–H3": 1.1, "C2–C4": 1.42, "C4–H5": 1.1, "C4–H6": 1.09}, "bader_charge_e": -1.73, "bader_charges_e": {"C1": -1.26, "C2": -0.09, "H3": 0.03, "C4": -0.17, "H5": 0.04, "H6": 0.05, "H7": -0.33}, "work_function_eV": {"clean": 4.59, "with_it": 4.25}, "d_band_centre_of_the_bonded_atoms_when_clean_eV": 1.05, "largest_move_of_a_slab_atom_Å": 0.23, "wavenumbers_cm-1": "551i 139 262 300 336 432 437 548 590 815 905 1001 1008 1161 1233 1368 1379 1438 2992 3006 3094", "structure_Å": "C1 0.00 0.00 0.79; C2 -0.94 -0.31 1.80; H3 -1.00 -1.35 2.14; C4 -1.97 0.57 2.20; H5 -1.80 1.65 2.18; H6 -2.68 0.23 2.96; H7 -3.24 0.52 1.12; Ti(s) 0.99 -0.95 -0.78; Ti(s) -1.94 0.32 -0.19; Si(s) 0.32 1.71 0.04; Si(s) -4.57 0.25 -0.01"}}, "run_times": ["a search for a fragment's poses with the learned potential PET-MAD (71 atoms): 399 s on 16 vCPUs (Intel Xeon).", "a search for a step's saddles with the learned potential PET-MAD (71 atoms): 829 s on 16 vCPUs (AMD EPYC).", "rev-vdW-DF2 search for a saddle and its ends in our DFT code, with the learned potential PET-MAD choosing the steps (71 atoms): 737 s on 16 vCPUs (Intel Xeon).", "rev-vdW-DF2 relaxation of a slab in our DFT code (64 atoms): 52 s on 16 vCPUs (Intel Xeon).", "rev-vdW-DF2 single point on a slab in our DFT code, with a search for lower electronic states, 3 runs (64 to 71 atoms): 60 to 424 s each on 16 vCPUs (AMD EPYC, Intel Xeon).", "r²SCAN+rVV10 single point on a slab in our DFT code, with a search for lower electronic states, 2 runs (64 to 71 atoms): 208 to 346 s each on 16 vCPUs (Intel Xeon).", "optB88-vdW single point on a slab in our DFT code, with a search for lower electronic states, 2 runs (64 to 71 atoms): 70 to 72 s each on 16 vCPUs (Intel Xeon).", "RPBE single point on a slab in our DFT code, with a search for lower electronic states, 2 runs (64 to 71 atoms): 32 to 49 s each on 16 vCPUs (Intel Xeon).", "searches for saddles and their ends with a learned potential, and not DFT (71 atoms): 19 s on one shared H100.", "rev-vdW-DF2 force constants of an adsorbate by finite differences in our DFT code, 2 runs (71 atoms): 476 to 480 s each on 16 vCPUs (Intel Xeon)."]}